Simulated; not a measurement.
{"material": "amorphous Fe₆₉B₁₇Co₁₄", "nominal_atomic_percent": {"B": 17.0, "Co": 14.0, "Fe": 69.0}, "how_its_cells_were_made": "The learned potential PET-OMat-S 1.0 cooled 4 melts of about 100 atoms (starting temperature 2500 to 2800 K) at 69 to 77 K/ps, with its pressure corrected to DFT's, to 45% of their starting temperature, and then to 300 K in a few ps. VASP, in r²SCAN at one k-point, with collinear spin from a ferromagnetic start, then relaxed each glass's atoms and volume at 0 K. So fast a quench leaves more disorder than a real glass has, and the composition may really crystallise or unmix.", "cell": "Number 1 of 4. One cell's values scatter about the glass's.", "atoms_in_the_cell": {"B": 16, "Co": 14, "Fe": 67}, "structure": {"method": "A learned potential's quench, relaxed in r²SCAN by VASP.", "cubic_cell_side_angstrom": 10.119, "positions_angstrom": {"B": [[4.45, 1.69, 4.68], [0.67, 9.12, 2.22], [1.57, 2.75, 3.32], [4.35, 6.33, 9.34], [9.42, 1.8, 8.44], [3.79, 3.32, 1.29], [9.08, 1.73, 1.68], [7.61, 4.39, 5.41], [7.65, 0.52, 5.66], [1.58, 8.48, 9.1], [6.44, 2.85, 9.03], [4.36, 6.99, 5.98], [7.44, 5.67, 1.51], [7.28, 8.9, 2.94], [7.46, 9.54, 9.6], [1.49, 0.28, 5.86]], "Co": [[4.7, 8.99, 6.88], [7.95, 6.35, 5.07], [5.29, 2.13, 0.48], [8.28, 3.67, 8.78], [4.15, 10.03, 0.66], [0.66, 9.32, 4.34], [6.88, 4.01, 0.58], [1.71, 3.55, 5.26], [6.76, 6.76, 3.07], [8.09, 2.41, 5.07], [9.27, 7.8, 6.79], [1.48, 4.99, 3.32], [1.6, 3.52, 1.34], [4.29, 9.74, 4.54]], "Fe": [[0.35, 1.79, 0.1], [0.35, 1.74, 4.92], [6.34, 7.02, 6.99], [7.21, 2.29, 2.32], [0.68, 1.0, 2.51], [8.81, 5.78, 9.99], [4.84, 1.48, 2.64], [6.41, 0.36, 4.03], [4.1, 3.38, 5.81], [1.26, 8.77, 7.05], [0.94, 5.65, 0.76], [4.02, 6.84, 3.37], [7.5, 7.78, 1.0], [0.07, 7.82, 0.64], [2.74, 1.57, 1.72], [2.7, 8.21, 5.19], [7.88, 1.59, 10.01], [9.64, 3.19, 6.83], [7.6, 1.63, 7.54], [2.85, 2.14, 9.54], [7.11, 9.35, 7.29], [0.48, 3.99, 8.97], [8.13, 7.71, 8.79], [2.81, 9.36, 2.64], [5.98, 3.06, 4.4], [8.7, 0.53, 3.49], [9.5, 0.34, 6.53], [1.59, 7.23, 2.75], [9.38, 5.87, 2.5], [9.66, 9.65, 8.82], [4.66, 4.26, 9.72], [5.58, 5.41, 4.97], [5.39, 6.46, 1.03], [9.03, 9.86, 1.09], [0.33, 6.98, 4.89], [8.12, 8.72, 5.01], [3.27, 5.37, 1.43], [2.89, 5.64, 5.23], [3.52, 3.48, 3.42], [1.22, 1.33, 7.83], [1.58, 9.88, 0.46], [5.21, 8.65, 2.34], [9.7, 4.66, 4.94], [3.29, 1.01, 6.58], [8.64, 5.53, 7.32], [0.5, 6.83, 8.63], [2.41, 3.46, 7.5], [3.19, 7.4, 7.85], [5.73, 1.23, 6.22], [4.71, 2.58, 7.98], [5.84, 8.03, 4.81], [5.43, 4.45, 2.35], [6.52, 5.77, 9.06], [1.09, 5.49, 6.82], [5.5, 8.27, 9.48], [5.66, 0.56, 8.86], [9.14, 3.78, 1.06], [9.68, 3.1, 3.15], [7.64, 4.48, 3.33], [2.52, 5.31, 9.12], [3.19, 9.77, 8.66], [2.55, 1.16, 4.23], [6.57, 0.06, 1.28], [4.37, 5.29, 7.35], [3.0, 7.65, 0.41], [6.49, 3.88, 7.03], [9.18, 8.08, 2.98]]}}, "density": {"method": "The volume that VASP's r²SCAN gave after the learned potential's quench.", "known_error": "Against 31 measured amorphous metals it was 3% high on average, and its root-mean-square error in a change was 9%.", "g_per_cm3": 7.6}}